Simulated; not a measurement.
{"formula": "Y3Ir3Si", "space_group": "C2/m", "property": "plasma frequency and Fermi velocity", "method": {"name": "r²SCAN", "program": "The DFT code and BoltzTraP2 26.3.1", "known_error": "In our tests on 28 metals, its plasma frequencies missed the measured ones by 13% in the median and were mostly too high, most of all in the magnets Fe and FeSn, at 1.7 and 2.6 times the measured."}, "notes": ["BoltzTraP2 interpolated the bands from 614 irreducible k-points. The sums over the Fermi surface are at 300 K, without spin–orbit coupling. The plasma frequency is Drude's, unscreened. All electrons are taken to have one mean free path λ, which isn't calculated. Correlations that make electrons heavier are left out."], "values": {"plasma_frequency_eV": 2.72, "rms_fermi_velocity_1e5_m_per_s": 3.6, "resistivity_times_mean_free_path_1e-16_ohm_m2": 25.0, "lowest_plasma_frequency_eV": 1.78, "highest_plasma_frequency_eV": 3.23, "resistivity_times_mean_free_path_along_best_axis_1e-16_ohm_m2": 18.2, "resistivity_times_mean_free_path_along_worst_axis_1e-16_ohm_m2": 49.6}, "structure": {"cell": {"a": 10.33, "b": 4.012, "c": 14.492, "beta": 108.66}, "sites": [["Y", "4i", 0.0132, 0, 0.3801], ["Y", "4i", 0.1111, 0, 0.9265], ["Y", "4i", 0.2415, 0, 0.2218], ["Ir", "4i", 0.3311, 0, 0.4606], ["Ir", "4i", 0.3861, 0, 0.9228], ["Ir", "4i", 0.4605, 0, 0.7626], ["Si", "4i", 0.2739, 0, 0.6121]], "relaxed_in": "r²SCAN", "starting_structure": "a calculated one from the Alexandria database"}, "ground_state": {"method": "r²SCAN", "program": "dft", "energy_above_hull_meV_per_atom": 50, "magnetic_order": "none"}, "notes_on_the_results": {"notes": ["The plasma frequency is 3.23 eV along b, 2.92 at 7° from the normal to the ab plane and 1.78 at 7° from a, with a root mean square of 2.72. On their own k-mesh, these sums have 0.44 states per eV and atom at the Fermi level.", "The resistivity times λ is 18.2 × 10⁻¹⁶ Ω m² along b, 22.3 at 6° from the normal to the ab plane and 49.6 at 6° from a, with a harmonic mean of 25.0."]}, "run_times": {"this_property": ["r²SCAN single point with band energies, 5 runs (14 atoms, 192 k-points): from 15 s (bands at 82 k-points) to 38 s (bands at 614 k-points) on 16 vCPUs (AMD EPYC), summing to 2.4 min.", "BoltzTraP2, band interpolation and Boltzmann transport, 3 runs (14 atoms, 8 bands): from 3 s (82 irreducible k-points) to 3 s (614 irreducible k-points) on 4 vCPUs (Intel Xeon), summing to 9 s.", "Together these used 38 vCPU-minutes."]}}